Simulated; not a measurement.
{"formula": "NaCeAgSe3", "space_group": "P2_1/m", "property": "band gap", "method": {"name": "HSE06, without phonons or spin–orbit coupling, but for the values that name the coupling", "program": "dft", "known_error": "In our three tests on gaps that end in an empty f level, HSE06 without spin–orbit coupling lay 0 to 1.1 eV above the measured optical gap."}, "notes": ["The change that spin–orbit coupling makes to the gap is from HSE06 made self-consistent with it.", "Coordinates of k are in the reciprocal axes of the conventional cell.", "The remaining notes are on the crystal's structure and ground state.", "r²SCAN leaves the 4f electron of trivalent Ce at the Fermi level, which can make an insulator a metal. A partly filled 4f shell has several states in r²SCAN, and a calculation can end in one that is up to 0.1 eV per atom above the lowest."], "caution": "The crystal's structure or ground state is in some doubt; see the notes after the results.", "values": {"band_gap_eV": 0.97, "gap_type": "indirect", "valence_top_at": "Γ", "conduction_bottom_at": "zone-boundary point k = (0.5, 0.5, −0.5)", "least_direct_gap_eV": 1.09, "least_direct_gap_at": "Γ", "band_gap_with_spin_orbit_eV": 0.86, "least_direct_gap_with_spin_orbit_eV": 0.96}, "structure": {"cell": {"a": 7.665, "b": 4.202, "c": 9.766, "beta": 103.32}, "sites": [["Na", "2e", 0.2635, 0.25, 0.3062], ["Ag", "2e", 0.0844, 0.25, 0.5867], ["Ce", "2e", 0.6989, 0.25, 0.1595], ["Se", "2e", 0.0549, 0.25, 0.848], ["Se", "2e", 0.5652, 0.25, 0.8556], ["Se", "2e", 0.7163, 0.25, 0.4532]], "relaxed_in": "r²SCAN+rVV10", "starting_structure": "a calculated one from the Alexandria database"}, "ground_state": {"method": "r²SCAN+rVV10", "program": "dft", "energy_above_hull_meV_per_atom": 45, "band_gap_eV": 0.32, "magnetic_order": "none"}, "notes_on_the_results": {"notes": ["The remaining notes are on the crystal's structure and ground state.", "The crystal's relaxation moved far from the starting structure.", "Its Ce comes out tetravalent, with no moment, which is doubtful in a compound without N, O, F or Cl: in our tests Ce was trivalent in all 30 such compounds that had a gap and a measured structure, though most of their formulas ask for that. So the real crystal, if it exists, may have moments on Ce, and then a narrower gap or none, whatever the method's usual error."]}, "run_times": {"this_property": ["HSE06 single point with band energies, 2 runs (12 atoms): 87 s (18 k-points, bands at 6 k-points) and 4.7 min (48 k-points, bands at 4 k-points) on 16 vCPUs (Intel Xeon).", "HSE06 single point, 2 runs (12 atoms): 36 s (18 k-points) and 2.0 min (48 k-points) on 16 vCPUs (Intel Xeon).", "r²SCAN+SOC single point with band energies (12 atoms, 48 k-points, with a search for the band edges over many further k-points): 22 s on 16 vCPUs (Intel Xeon).", "HSE06+SOC single point with band energies, 2 runs (12 atoms, 18 k-points): 6.7 min (bands at 2 k-points) and 13 min (bands at 5 k-points) on 32 vCPUs (Intel Xeon).", "r²SCAN single point, 2 runs (12 atoms): 15 s (36 k-points) and 19 s (120 k-points) on 4 vCPUs (Intel Xeon).", "r²SCAN single point with band energies, 2 runs (12 atoms, 80 k-points): 10 s (bands at 38 k-points) and 14 s (bands at 141 k-points) on 16 vCPUs (Intel Xeon).", "r²SCAN single point with band energies (12 atoms, 80 k-points, bands at 10 k-points): 20 s on 4 vCPUs (Intel Xeon).", "Together these used 13 vCPU-hours."]}}